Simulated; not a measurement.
{"formula": "Ba2Ti3Se8", "space_group": "C2/m", "property": "refractive index and optical absorption", "method": {"name": "r²SCAN+rVV10 by independent particles, moved to HSE06's gap, without excitons, local fields, phonons or spin–orbit coupling", "program": "dft", "known_error": "In our tests on 54 crystals with direct gaps over 1.2 eV, it missed the refractive index measured below the gap by 3% on average, while Abbe numbers were about a quarter too high, and absorption near the edge was often only half the measured."}, "notes": ["The onsets share the error of HSE06's gap. In our tests on 150 semiconductors to which it gave 1 to 4 eV, HSE06 missed the measured gap by 0.3 eV on average, and was up to about 1 eV too narrow in ionic ones."], "caution": "Some of these results are doubtful; see the notes after them.", "values": {"refractive_index_at_long_wavelengths": 3.15, "electronic_permittivity": 9.9, "refractive_index_at_589_nm": 3.12, "refractive_index_at_589_nm_by_polarisation": {"at 11° from c": 2.86, "along b": 3.06, "at 28° from a": 3.49}, "birefringence_at_long_wavelengths": 0.503, "birefringence_at_589_nm": 0.63, "abbe_number": null, "onset_of_direct_absorption_at_1_per_μm_eV": 1.13, "onset_above_band_gap_eV": 0.02, "onset_of_direct_absorption_at_10_per_μm_eV": 1.58, "direct_absorption_at_589_nm_per_μm": 25, "efficiency_of_an_ideal_solar_cell_0.5_μm_thick_by_direct_absorption_percent": 32.2}, "structure": {"cell": {"a": 15.352, "b": 7.495, "c": 6.617, "beta": 107.14}, "sites": [["Ba", "4i", 0.2556, 0, 0.8189], ["Ti", "2a", 0, 0, 0], ["Ti", "4h", 0, 0.2608, 0.5], ["Se", "4i", 0.0963, 0, 0.3882], ["Se", "4i", 0.3932, 0, 0.539], ["Se", "8j", 0.0934, 0.2412, 0.8905]], "relaxed_in": "r²SCAN+rVV10", "starting_structure": "a calculated one from the Alexandria database"}, "ground_state": {"method": "r²SCAN+rVV10", "program": "dft", "energy_above_hull_meV_per_atom": 106, "magnetic_order": "none"}, "notes_on_the_results": {"notes": ["Every transition is moved up by 0.54 eV, which makes the least direct gap 1.10 eV, as in HSE06. That is also its band gap.", "The transition across r²SCAN+rVV10's least direct gap, at Γ, is weak: its Kane energy 2|p|²/m is 0.18 eV, as a mean over polarisations. The first transition at that point whose mean Kane energy is 1 eV or more lies 0.58 eV higher.", "Some polarisation reaches 1 per μm at 1.10 eV, and at 1.55 eV all of them do, a spread of 0.44 eV. The first polarisation lies along b and the last nearly perpendicular to the bc plane, 90° apart.", "Up to 8 eV, the mean ε₂, smoothed by 0.1 eV, has peaks of 9.6 at 1.9 eV, 9.7 at 2.4 eV, 8.5 at 3.9 eV and 6.1 at 6.8 eV.", "Light of 589 nm lies above the direct gap, so the index there is the real part of a complex one, which we haven't tested and which can change fast with the wavelength. The mean index doesn't rise from 656 nm to 486, where it is 3.64 and 2.69, so it has no Abbe number.", "Sunlight (AM1.5G) offers 44.1 mA/cm² above the band gap of 1.10 eV, of which a film 500 nm thick on a mirror, with no reflection at its front, absorbs 43.0. With only the radiative loss of a perfect absorber with that gap, a film's efficiency would be 32.2%.", "Spin–orbit coupling, which is left out, narrows the band gap by 0.06 eV, and may move the onsets by as much.", "The remaining notes are on the crystal's structure and ground state.", "At its size, the gap in r²SCAN+rVV10 is typically 20 to 40% too narrow, by our tests, and can be under half the real one."]}, "run_times": {"this_property": ["HSE06 single point with band energies (13 atoms, 48 k-points, bands at 5 k-points): 44 s on 16 vCPUs (Intel Xeon).", "r²SCAN+rVV10 single point with independent-particle optics (13 atoms, 84 k-points, 42-point k-mesh for the optics, 182 bands, k·p interpolation between the k-points): 89 s on 16 vCPUs (Intel Xeon).", "r²SCAN+rVV10 single point with independent-particle optics (13 atoms, 84 k-points, 1 k-point for the optics, 46 empty bands): 27 s on 16 vCPUs (Intel Xeon).", "Together these used 43 vCPU-minutes."]}}